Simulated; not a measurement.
{"formula": "Zr3Ti", "space_group": "P6_3/mmc", "property": "electric field gradients and quadrupole couplings", "method": {"name": "r²SCAN", "program": "dft", "known_error": "In our tests on 74 crystals, 83 quadrupole couplings of various elements lay typically 10% from the measured ones, and within 25% four times in five, though small ones can be far off."}, "notes": ["The gradients are for atoms at rest. Vzz is the tensor's principal value of largest size. A coupling is the size of eQVzz/h, for the isotope's tabulated quadrupole moment Q (Stone, IAEA, INDC(NDS)-0833, 2021)."], "caution": "Some of these results are doubtful; see the notes after them.", "structure": {"cell": {"a": 6.351, "c": 5.024}, "sites": [["Zr", "6h", 0.8295, 0.659, 0.25], ["Ti", "2c", "1/3", "2/3", 0.25]], "relaxed_in": "r²SCAN", "starting_structure": "a calculated one from the Open Quantum Materials Database"}, "values": {"sites": {"Zr": {"Vzz_1e21_V_per_m2": 4.49, "asymmetry": 0.35, "isotope": "91Zr", "quadrupole_coupling_size_MHz": 19.1, "highest_NQR_line_MHz": 5.6}, "Ti": {"Vzz_1e21_V_per_m2": 1.72, "asymmetry": 0.0, "Vzz_axis": "along c", "isotope": "49Ti", "quadrupole_coupling_size_MHz": 10.2, "highest_NQR_line_MHz": 2.2}}}, "ground_state": {"method": "r²SCAN", "program": "dft", "energy_above_hull_meV_per_atom": 43, "magnetic_order": "none"}, "notes_on_the_results": {"notes": ["At Zr, a coarser mesh of k-points may change the gradient by up to a quarter, or by 0.04 × 10²¹ V/m² where it is small."]}, "run_times": {"this_property": ["r²SCAN single point with electric field gradients (8 atoms, 2,704 k-points): 10 s on 16 vCPUs (AMD EPYC).", "r²SCAN single point with electric field gradients (8 atoms, 1,300 k-points): 20 s on 4 vCPUs (AMD EPYC).", "Together these used 4.0 vCPU-minutes."]}}